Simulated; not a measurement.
{"formula": "Li2PbTcCl8", "space_group": "P-1", "property": "effective masses", "method": {"name": "r²SCAN+rVV10 without spin–orbit coupling or phonons, as the bare bands' conductivity masses, averaged over each edge's carriers at 300 K", "program": "The DFT code and BoltzTraP2 26.3.1"}, "notes": ["A carrier's mass is the harmonic mean over directions.", "The distance to the next band is the least at one k-point, among the states within 0.1 eV of the edge.", "Spin–orbit coupling on its heavy atoms can change the masses markedly.", "The moments are held in their order, which a real crystal may have lost at 300 K. Another order, even of nearly the same energy, can halve or double a heavy mass.", "Values are capped at 50 mₑ. A heavier mass is only rough, and the interpolation's noise can make it far too light.", "The remaining notes are on the crystal's structure and ground state.", "Without a U, the gap in r²SCAN+rVV10 of a compound with moments on an open d shell can be several times too narrow.", "r²SCAN+rVV10 can choose the wrong magnetic order, or give one to a crystal that really has none."], "caution": "Some of these results are doubtful; see the notes after them.", "structure": {"cell": {"a": 6.202, "b": 6.342, "c": 8.082, "alpha": 68.14, "beta": 89.5, "gamma": 80.07}, "sites": [["Li", "2i", 0.4699, 0.3246, 0.1939], ["Pb", "1a", 0, 0, 0], ["Tc", "1b", 0, 0, 0.5], ["Cl", "2i", 0.0818, 0.2702, 0.218], ["Cl", "2i", 0.1422, 0.2128, 0.6439], ["Cl", "2i", 0.3457, 0.7706, 0.5236], ["Cl", "2i", 0.4261, 0.7278, 0.0691]], "relaxed_in": "r²SCAN+rVV10", "starting_structure": "a calculated one from the Alexandria database"}, "values": {"electron_mass_mₑ": "over 50", "electron_masses_by_direction_mₑ": {"at 14° from the normal to the ab plane": "over 50", "at 12° from the normal to the bc plane": "over 50", "at 9° from b": "over 50"}, "electron_density_of_states_mass_mₑ": 18, "effective_density_of_conduction_states_at_300_K_per_cm3": 2e+21, "distance_to_the_next_conduction_band_of_its_spin_eV": 0.08, "hole_mass_mₑ": 2.4, "hole_masses_by_direction_mₑ": {"along c": 1.0, "at 3° from the normal to the bc plane": 5.1, "at 13° from the normal to the ac plane": 9.2}, "hole_density_of_states_mass_mₑ": 4.3, "effective_density_of_valence_states_at_300_K_per_cm3": 2.2e+20, "distance_to_the_next_valence_band_of_its_spin_eV": 0.05}, "ground_state": {"method": "r²SCAN+rVV10", "program": "dft", "energy_above_hull_meV_per_atom": 65, "magnetic_order": "antiferromagnetic"}, "notes_on_the_results": {"notes": ["Electrons: 90 mₑ at 14° from the normal to the ab plane, 180 at 12° from the normal to the bc plane and 280 at 9° from b, with a harmonic mean of 150. Their density-of-states mass, with all bands and valleys, is 18.3 mₑ. At the edge's own wavevector, the next band of its spin lies 0.13 eV higher. Among the states within 0.1 eV of the edge, that vertical distance falls to about 0.08 eV.", "The magnetic cell is twice as large as the crystal's primitive cell. That folds the bands, so the next band can be the same one, brought from another wavevector."], "on_the_method": {"known_error": "We have no test on magnets or on bands as narrow as its electrons', whose masses depend strongly on the functional, and whose real carriers often hop as small polarons."}}, "run_times": {"this_property": ["r²SCAN+rVV10 single point with band energies, 5 runs (24 atoms, 72 k-points, spin-polarised): from 47 s (bands at 51 k-points) to 2.9 min (bands at 302 k-points) on 16 vCPUs (Intel Xeon), summing to 9.5 min.", "BoltzTraP2, band interpolation and Boltzmann transport (24 atoms, 14 bands, 580 irreducible k-points): 7 s on 4 vCPUs (Intel Xeon).", "Together these used 2.5 vCPU-hours."]}}